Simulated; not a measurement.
{"formula": "Au6Zn8Ge", "space_group": "R-3", "property": "orbital make-up of the electronic states", "method": {"name": "r²SCAN, with Löwdin's projections of the states", "program": "our DFT code", "known_error": "In our tests on 61 crystals, our DFT code and VASP agreed within 0.05 eV on a centre and 1 point on a share nine times in ten, but another choice of orbitals often changes a share by 10 to 60% of itself, and typically moves a centre by 0.1 eV, or by 0.3 for an early metal's d and 0.7 for a metal's p."}, "notes": ["Our DFT code projects the states on free atoms' orbitals, made orthogonal by Löwdin's method, and our own script averages over energy, so counts and shares are approximate.", "A shell's centre is the mean energy of the middle 80% of its filled states, over all its element's atoms, and its marks are the means around their 10% and 90% points. Its count includes its share of the bonds, so a formally empty shell has one too.", "In our tests against measurement (in arXiv:1505.05245 and arXiv:2007.11150), r²SCAN put the d states of Zn and Cd 1.6 to 3.2 eV too high.", "Energies are from the Fermi level, and states are counted down to −12 eV, or −17 for Zn 3d, Ge 4s and Ge 4p. A shell may have gaps between its marks, so its centre is a mean and needn't be a level. Weight in a distant band can pull a mark far out, and the centre too.", "Densities of states are of both spins, and are converged to about 5%, except beside narrow peaks and in dips. Those at the Fermi level are averaged over about 0.1 eV, so beside a steep edge they take in its tail.", "These states are calculated without spin–orbit coupling, which would split Au 5d."], "caution": "Some of these results are doubtful; see the notes after them.", "values": {"filled_shells": {"Au 5d": {"electrons_per_atom": 9.7, "centre_eV": -5.24, "lower_mark_eV": -7.3, "upper_mark_eV": -3.9}, "Zn 3d": {"electrons_per_atom": 10.0, "centre_eV": -7.54, "lower_mark_eV": -8.0, "upper_mark_eV": -6.5}, "Ge 4s": {"electrons_per_atom": 1.8, "centre_eV": -8.69, "lower_mark_eV": -11.0, "upper_mark_eV": -2.2}, "Ge 4p": {"electrons_per_atom": 3.4, "centre_eV": -3.88, "lower_mark_eV": -8.0, "upper_mark_eV": -0.6}}, "states_at_the_fermi_level_per_eV_per_atom": 0.25, "mean_states_per_eV_per_atom_in_ranges_from_the_fermi_level": {"−1.5 to 0 eV": 0.3, "−0.3 to 0 eV": 0.26, "0 to 0.3 eV": 0.23, "0 to 1.5 eV": 0.23}, "shares_at_the_fermi_level_percent": {"Ge 4p": 13, "Au 5d": 9, "Ge 4s": 1, "Zn 3d": 1, "the rest": 76}, "states_at_the_fermi_level_per_eV_per_atom_of_its_element": {"Au 5d": 0.053, "Zn 3d": 0.005, "Ge 4s": 0.047, "Ge 4p": 0.48}}, "structure": {"cell": {"a": 7.461, "c": 16.205}, "sites": [["Au", "18f", 0.0012, 0.3362, 0.0566], ["Zn", "6c", 0, 0, 0.3319], ["Zn", "18f", 0.0019, 0.3392, 0.8803], ["Ge", "3a", 0, 0, 0]], "relaxed_in": "r²SCAN", "starting_structure": "a calculated one from the Alexandria database"}, "ground_state": {"method": "r²SCAN", "program": "our DFT code", "energy_above_hull_meV_per_atom": 44, "magnetic_order": "none"}, "notes_on_the_results": {"notes": ["Within 1.5 eV of the Fermi level the density of states, per eV and atom and averaged over about 0.1 eV, is highest (0.34) at −1.30 eV. Within 1.5 eV of the Fermi level it is lowest (0.19) at +0.90 eV.", "The rest of the states lies in shells that aren't named, such as most elements' outer s, or in no orbital, as between the atoms. At the Fermi level it is so large that the named shells are a poor description. Most metals' empty p shells aren't projected on, so their neighbours' counts and shares take in part of that weight."]}, "run_times": {"this_property": ["Our DFT code, r²SCAN single point with density of states (15 atoms, 6×6×6 k-mesh, 11×11×11 k-mesh for the density of states): 1.9 min on 16 vCPUs (Intel Xeon)."]}}